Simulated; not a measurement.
{"formula": "Ba2ScInO6", "space_group": "Fm-3m", "property": "orbital make-up of the electronic states", "method": {"name": "r²SCAN, with Löwdin's projections of the states", "program": "our DFT code", "known_error": "In our tests on 61 crystals, our DFT code and VASP agreed within 0.05 eV on a centre and 1 point on a share nine times in ten, but another choice of orbitals often changes a share by 10 to 60% of itself, and typically moves a centre by 0.1 eV, or by 0.3 for an early metal's d and 0.7 for a metal's p."}, "notes": ["Our DFT code projects the states on free atoms' orbitals, made orthogonal by Löwdin's method, and our own script averages over energy, so counts and shares are approximate.", "A shell's centre is the mean energy of the middle 80% of its filled states, over all its element's atoms, and its marks are the means around their 10% and 90% points. Its count includes its share of the bonds, so a formally empty shell has one too.", "What a shell has below the lowest energy that is counted, as in the 2s bands of N, O and F, is left out, so its count can be short.", "Energies are from the Fermi level, and states are counted down to −12 eV, or −17 for Ba 5p and In 5s. A shell may have gaps between its marks, so its centre is a mean and needn't be a level. Weight in a distant band can pull a mark far out, and the centre too.", "Densities of states are of both spins, and are converged to about 5%, except beside narrow peaks and in dips. Those at the Fermi level are averaged over about 0.1 eV, so beside a steep edge they take in its tail.", "The rest of the states lies in shells that aren't named, such as most elements' outer s, or in no orbital, as between the atoms. Most metals' empty p shells aren't projected on, so their neighbours' counts and shares take in part of that weight.", "The empty d shell of Ba is projected on for the shares, and not for the counts.", "The d shells of Ba and Sc are wide enough to take in part of the neighbours' states, so their weight in the filled states and at the Fermi level can be too high.", "These states are calculated without spin–orbit coupling, which would split Ba 5p and In 5p.", "The remaining notes are on the crystal's structure and ground state.", "r²SCAN can give a metal moments that are too large, or that the real one lacks, and can choose the wrong order."], "caution": "The crystal's structure or ground state is in some doubt; see the notes after the results.", "structure": {"cell": {"a": 8.411}, "sites": [["Ba", "8c", 0.25, 0.25, 0.25], ["Sc", "4a", 0, 0, 0], ["In", "4b", 0.5, 0.5, 0.5], ["O", "24e", 0.2466, 0, 0]], "relaxed_in": "r²SCAN", "starting_structure": "a calculated one from the Alexandria database"}, "values": {"filled_shells": {"Ba 5p": {"electrons_per_atom": 5.9, "centre_eV": -10.45, "lower_mark_eV": -10.6, "upper_mark_eV": -10.0}, "Sc 3d": {"electrons_per_atom": 1.3, "centre_eV": -2.13, "lower_mark_eV": -4.6, "upper_mark_eV": -1.0}, "In 5s": {"electrons_per_atom": 0.5, "centre_eV": -4.69, "lower_mark_eV": -6.6, "upper_mark_eV": -4.3}, "In 5p": {"electrons_per_atom": 0.7, "centre_eV": -2.84, "lower_mark_eV": -5.8, "upper_mark_eV": -1.6}, "O 2p": {"electrons_per_atom": 5.0, "centre_eV": -1.52, "lower_mark_eV": -3.4, "upper_mark_eV": -0.4}}, "states_at_the_fermi_level_per_eV_per_atom": 0.6, "mean_states_per_eV_per_atom_in_ranges_from_the_fermi_level": {"−1.5 to 0 eV": 1.14, "−0.3 to 0 eV": 0.68, "0 to 0.3 eV": 0.57, "0 to 1.5 eV": 0.13}, "shares_at_the_fermi_level_percent": {"O 2p": 94, "Ba 5d": 2, "Sc 3d": 1, "the rest": 3}, "states_at_the_fermi_level_per_eV_per_atom_of_its_element": {"Ba 5d": 0.055, "Sc 3d": 0.043, "In 5s": 0.003, "In 5p": 0.019, "O 2p": 0.95}}, "ground_state": {"method": "r²SCAN", "program": "our DFT code", "energy_above_hull_meV_per_atom": 118, "magnetic_order": "ferromagnetic"}, "notes_on_the_results": {"notes": ["Within 1.5 eV of the Fermi level the density of states, per eV and atom and averaged over about 0.1 eV, is highest (1.65) at −1.00 eV. It stays above half of that from −1.78 to −0.38 eV, which reaches beyond those 1.5 eV. Within 1.5 eV of the Fermi level it is lowest (0.000) at the upper end of that range.", "The remaining notes are on the crystal's structure and ground state.", "The crystal's carriers and moments are those of holes in its anions' p bands. A functional without exact exchange spreads such holes too far, and so can a hybrid on the same symmetric structure. A real crystal would probably trap them, on single anions or in bonds between two, and not be a magnetic metal."]}, "run_times": {"this_property": ["Our DFT code, r²SCAN single point with density of states, 2 runs (10 atoms, 8×8×8 k-mesh, 14×14×14 k-mesh for the density of states, spin-polarised): 15 to 18 s each on 16 vCPUs (AMD EPYC).", "Of these, the runs added for the analysis of the shells (methods run: r²SCAN) used 4.0 vCPU-minutes.", "Of these, the runs added for the analysis of the Fermi level (methods run: r²SCAN) used 4.8 vCPU-minutes.", "A calculation may also rest on runs that weren't added for it."]}}